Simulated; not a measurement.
{"material": "amorphous Ta₆₇Bi₂₁Al₆W₆ oxide", "nominal_atomic_percent": {"Al": 1.84, "Bi": 6.44, "O": 69.33, "Ta": 20.55, "W": 1.84}, "how_its_cells_were_made": "The learned potential PET-MAD-S 1.6 cooled 6 melts of about 98 atoms (starting temperature 3900 to 4300 K) at 87 to 94 K/ps, with its pressure corrected to DFT's, to 45% of their starting temperature, and then to 300 K in a few ps. VASP, in r²SCAN+rVV10 without spin, then relaxed each glass's atoms and volume at 0 K. Springs kept the hot anions from pairing. So fast a quench leaves more disorder than a real glass has, and the composition may really crystallise or unmix.", "cells": 6, "density": {"method": "The volume that VASP's r²SCAN+rVV10 gave after the learned potential's quench.", "known_error": "It was 4% from the measured density (root mean square) in 45 oxide glasses and dense films.", "g_per_cm3": 7.61}, "thermal_conductivity": {"method": "Calculated by the harmonic theory of Allen and Feldman, in r²SCAN+rVV10 without spin, by our plane-wave PAW DFT code. That relaxed each cell's atoms again at its volume, to 0.003 eV/Å, and found its force constants by perturbation theory, at 500 eV and Γ. They were interpolated to 4×4×4 wavevectors, with the long-ranged forces of the Born charges. A mode's diffusivity sums its couplings to the others by the heat flux, and we gave that sum's delta function a Gaussian's standard deviation of 1.1 meV, which is four spacings of the lower half of the modes. The modes have Bose–Einstein statistics, and the structure is frozen at every temperature. Anharmonicity, the long free paths of sound waves, any electrons' heat and a film's interfaces are left out.", "known_error": "It usually reads low, and it failed its check on films. For about 55 bulk oxide glasses at room temperature, it gave a median 0.8 of the measured value, and 0.65 to 1.1 for eight in ten. About a quarter of those were measured as diffusivities, which we multiplied by our own heat capacities. For 19 oxide and nitride films the median was 0.8 too, but that range was 0.5 to 1.6, and it predicted the changes between one laboratory's films no better than assuming none. In–Zn and In–Ga–Zn oxides read 0.45 to 0.75, and no oxide of Hf or Zr could be checked. Other temperatures are nearly unchecked, and the cold values can be much lower still, as Si₃N₄'s was at 100 K.", "numerical_tests": "In tests on three to fourteen oxide cells each, other k-points, a higher cutoff or HSE06 moved the value at 300 K by under 2%. Twice the atoms moved Al₂O₃'s by 2%, and SiO₂'s by −1 ± 8%. VASP's force constants, with our own sum, agreed within 3% in two cells.", "cautions": ["Some of these results are doubtful; see the notes after them."], "at_300_k_w_per_m_k": 0.607, "its_standard_error_over_the_cells": 0.02, "by_cell_at_300_k_w_per_m_k": {"1": 0.597, "2": 0.534, "3": 0.619, "4": 0.64, "5": 0.652, "6": 0.598}, "thermal_diffusivity_at_300_k_mm2_per_s": 0.28, "by_temperature_w_per_m_k": {"100 K": 0.309, "150 K": 0.418, "200 K": 0.5, "250 K": 0.561, "300 K": 0.607, "400 K": 0.667, "500 K": 0.702, "600 K": 0.724}, "notes_on_the_results": {"cautions": ["In cells 1 and 3, some interpolated modes away from Γ are imaginary, and are left out."]}}, "minimum_thermal_conductivity": {"method": "Cahill and Pohl's formula, for comparison, with the speeds of sound from Voigt's averages of VASP's r²SCAN+rVV10 elastic constants. For those a learned potential proposed how the ions follow a strain.", "known_error": "For about 75 oxides and nitrides, the value at 300 K was a median 1.0 times the measured one, and 0.7 to 1.6 for eight in ten. Such cells' Young's moduli average about a fifth under the measured ones, so the speeds are probably a tenth low.", "longitudinal_and_transverse_speeds_km_per_s": [3.64, 1.97], "at_300_k_w_per_m_k": 0.68, "at_high_temperature_w_per_m_k": 0.71}, "thermodynamics": {"method": "Our harmonic sums over the same r²SCAN+rVV10 modes of our DFT code, at constant volume.", "known_error": "They weren't checked against measurements. They leave out anharmonicity, expansion, the glass transition and the configurational entropy.", "heat_capacity_j_per_g_k": {"100 K": 0.128, "150 K": 0.184, "200 K": 0.227, "250 K": 0.259, "300 K": 0.284, "400 K": 0.317, "500 K": 0.336, "600 K": 0.348}, "vibrational_entropy_at_300_k_j_per_k_and_mole_of_atoms": 21.4, "zero_point_energy_mev_per_atom": 69.4}, "vibrations": {"method": "Our sums over the same harmonic r²SCAN+rVV10 modes and Allen–Feldman diffusivities of our DFT code, with the cells pooled. A participation ratio is 1 where all atoms share a mode's energy equally.", "known_error": "They weren't checked against measurements. In four cells of various glasses, VASP's wavenumbers agreed within about 5 cm⁻¹ (root mean square). So small a cell describes the lowest band poorly, and overstates a localised mode's participation ratio.", "columns": ["per cent of the modes", "their mean diffusivity in mm²/s", "per cent of the conductivity at 300 K", "their mean participation ratio at Γ", "per cent of the infrared intensity at Γ, by the Born charges of every cell"], "by_wavenumber_per_cm": {"0 to 100": [13.4, 0.4, 25.4, 0.21, 1.4], "100 to 200": [17.4, 0.267, 21.3, 0.32, 5.5], "200 to 300": [15.4, 0.263, 17.2, 0.36, 13.5], "300 to 400": [13.4, 0.273, 13.9, 0.33, 15.8], "400 to 500": [11.5, 0.216, 8.2, 0.26, 13.6], "500 to 600": [8.4, 0.209, 4.8, 0.19, 15.5], "600 to 700": [7.7, 0.254, 4.4, 0.2, 18.0], "700 to 800": [4.9, 0.309, 2.7, 0.2, 9.5], "800 to 900": [4.4, 0.261, 1.6, 0.18, 4.8], "900 to 1000": [3.1, 0.129, 0.4, 0.11, 2.2], "1000 to 1100": [0.3, 0.008, 0.0, 0.03, 0.2]}}, "dielectric_response": {"method": "Perturbation theory in r²SCAN+rVV10 by our DFT code, on a shifted 2×2×2 mesh, with the ions' part from the harmonic modes at Γ. One soft mode can dominate that part in a cell, so these are medians over every cell.", "known_error": "These weren't themselves checked against measurements. In 356 oxide cells both constants were a median 2% above those of a method in VASP, whose static constant erred by about 25% against measured oxides. That one was 1.6 to 1.8 times too high for five of nine films with much La or Zr, and only 0.4 to 0.6 of the four highest measured constants, those of Nb₂O₅, SrTa₂O₆, LaLuO₃ and a bismuth borate.", "electronic_dielectric_constant": 4.38, "static_dielectric_constant": 22.0, "mean_born_charges_e": {"Al": 3.31, "Bi": 4.51, "O": -2.43, "Ta": 6.02, "W": 5.8}}, "run_times": ["r²SCAN+rVV10 relaxation, perturbation theory with a field and Allen–Feldman sums in our DFT code, 6 runs (98 to 100 atoms): 568 to 825 s each on 16 vCPUs (AMD EPYC, Intel Xeon)."]}